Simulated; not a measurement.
{"title": "Ligand exchange on a hydrogen-ended face, on Si(100)-(2×1), with one H on each dimer atom: YCp₃ binds at Si–H and loses Cp as CpH", "sort": "ligand exchange on a hydrogen-ended face", "process": "Steps of this sort occur in a precursor's half-cycle of atomic layer deposition. These molecules and this surface are one of many combinations that were calculated for comparison, and need not be a working process.", "equation": "Si–H* + YCp₃ → Si–Y(C₅H₅)₂* + CpH", "notation": "A star marks what is bound to the surface. Cp is cyclopentadienyl.", "surface": "Si(100)-(2×1), with one H on each dimer atom", "molecules": ["YCp₃, tris(cyclopentadienyl)yttrium", "CpH, cyclopentadiene"], "series": [{"series": "on several surfaces: YCp₃ binds at X–H and loses Cp as CpH", "what_changes": "the surface", "here": "Si(100)-(2×1), with one H on each dimer atom"}, {"series": "on Si(100)-(2×1), with one H on each dimer atom: M(C₅H₅)₃ binds at Si–H and loses Cp as CpH", "what_changes": "the central atom M", "here": "Y"}, {"series": "on Si(100)-(2×1), with one H on each dimer atom: YL₃ binds at Si–H and loses L as HL", "what_changes": "the ligand L", "here": "Cp"}], "method": {"slab": "The slab was cut from the bulk crystal, with 7 atomic layers and an H-capped back. The lowest 2 layers and their H are held. The cell has r²SCAN+rVV10's own lattice constants. This is the flat monohydride, whereas a wafer that was last cleaned in HF is rougher and richer in H. For this record DFT relaxed all but the 32 held atoms of the slab's 80 (Si₅₆H₂₄), in a periodic cell of 10.87 by 10.87 Å at 90° (1.18 nm²) that is 27.5 Å high. Any DFT that went into making the slab beforehand, as for its lattice constants, was done in our DFT code, another plane-wave PAW code.", "dft": "Plane-wave PAW DFT in VASP 6.6.1, with a cutoff of 500 eV, a 2×2 mesh of k-points shifted from Γ by 0.5 and 0.5 of a step, Gaussian smearing of 0.01 eV and a dipole correction. Each gas is one molecule in a box, at the same cutoff. The PAW datasets are VASP's C_GW_new, H_GW, Si and Y_sv, whose projectors are applied in real space on slabs. Structures were converged on r²SCAN+rVV10's own forces, to 0.03 eV/Å unless a doubt says otherwise, by our optimiser, in which a learned potential only chooses the next point. Each energy is then a single point from a fresh start, with its total moment held at a whole number. Where a closed shell on a slab had orbitals that polarise easily, or a narrow gap, a start with opposed moments was tried too, and a triplet if that won, if the gap was narrow or, in r²SCAN+rVV10, if one atom had filled and empty levels close together. A molecule with a small gap was tried at other total moments. Other methods began from r²SCAN+rVV10's moments, and on a slab kept an open shell's total. The lowest state is given, and that search can miss a lower one. The values in HSE06-D3(BJ), rev-vdW-DF2 and RPBE are such single points on r²SCAN+rVV10's structures, and not those methods' own minima or saddles. RPBE has no dispersion term, so can put a state that dispersion binds, as it does a large adsorbed molecule, far too high. Short launches in RPBE start each run, seed its spins, and print the charges of r²SCAN+rVV10's orbitals, which they then hold still. Their energies and forces, of which VASP can warn, aren't used.", "search": "Paths were searched with the potential PET-MAD (PET-MAD-S 1.6, learned from r²SCAN without spin), with D3(BJ) added. From 2 choices of reacting atoms it relaxed 214 poses with the bonds half made, tried to climb from 26 of them to saddles, and drove the bonds from 20 other starts, and found 46 paths, repeats included. A second learned potential made 146 further searches for saddles and relaxed 200 poses of the adsorbed gas. 9 of the lowest paths were then tried in DFT. The record gives one that runs downhill from the gas if there is one, and otherwise the lowest, preferring those without side reactions. Each saddle has a negative curvature in DFT, and was followed down on both sides. A lower path, or another reaction altogether, may exist. Any barrier between the gas and the path's start wasn't searched for in DFT.", "clusters": "A value “on a cluster” is the slab's in HSE06-D3(BJ), plus the named method's less HSE06-D3(BJ)'s on C15H25Si4Y, which is cut from each structure around the reacting atoms, with H on its 8 cut bonds. A gas is its own cluster. Those runs are PySCF's, all-electron and scalar-relativistic (X2C), with density fitting and no counterpoise correction. The functionals are in x2c-TZVPPall with added diffuse functions, and the VV10 and rVV10 terms are evaluated on densities that were converged without them. Whatever the cluster leaves out, such as most of a molecule's binding by dispersion, stays the hybrid's. As a test of the cut, the change from r²SCAN+rVV10 to HSE06-D3(BJ) in the barrier differs by 0.05 eV between cluster and slab, or 4% of that value. In six other cases, ωB97M-V's values on a cluster lay a mean 0.07 eV (6%) from its values on the whole slab in our DFT code, mostly binding more, and 0.19 eV (25%) for one adsorption.", "zero_point_terms": "They are harmonic, from the vibrations of 17 atoms at and around the reacting bonds, with all the others held. Each is for r²SCAN+rVV10's own states, and needn't suit a method whose value is between others. None is given for a value whose free molecule isn't wholly among those atoms. DFT's are from central differences of 0.03 Å, which soften the turning of an X–H, so that a free H₂'s or HF's reads up to about 200i cm⁻¹. "}, "known_errors": ["This sort of step hasn't been checked against measurements. Where 17 of our saddles' energies from the gas were set against experiments, mostly for small molecules on silicon and metals, r²SCAN+rVV10 was off by 0.38 eV on average (70% of their mean size), and too low in 16. On the same structures the error was 0.30 eV (55%) in rev-vdW-DF2, 0.28 eV (51%) in RPBE. These checks, and any counts of repeated searches, are from calculations in our DFT code, another code. On our DFT code's structures for 81 cases, VASP's barriers and energies differed from that code's by a mean 0.016 eV in r²SCAN+rVV10 (1.4% of their mean size), by 0.009 eV or less in HSE06-D3(BJ) and RPBE (under 1%), and by 0.031 eV in rev-vdW-DF2 (3%). In the 38 quickest of 64 cases that were repeated whole, r²SCAN+rVV10's values differed by a median 0.013 eV (1%). But three of those searches ended with another path or site, and had values up to fourfold, or 1.5 eV, apart.", "In 97 random steps of this kind, searched with one potential, a second search with twice the tries found a path more than 0.1 eV lower, or one with no barrier, in 16, where barriers averaged 0.9 eV. Three slower ones hadn't ended, and neither search can find a mechanism that wasn't among its routes.", "In our DFT code, a finer k-mesh moved barriers and reaction energies by under 0.01 eV on average (under 1%), and by 0.17 eV at most.", "Energies are electronic ones, extrapolated to no smearing, with no zero-point, thermal or entropy terms and no spin–orbit coupling. They hold for this slab and coverage, and the slab's size wasn't varied for this case."], "reacting_bonds": {"site_and_mechanism": "at a SiH bonded to three Si, with that group's own hydrogen", "bonds_to_form": ["H79–C82", "Y81–Si55"], "bonds_to_break": ["Si55–H79"], "bonds_free_to_break_or_stay": ["Y81–C82", "Y81–C83", "Y81–C84", "Y81–C85", "Y81–C86"]}, "outcome": "One saddle was found on the path. The path's largest rise is from the path's start to the products apart.", "values": [{"quantity": "barrier", "definition": "The energy of the saddle less that of the path's start.", "eV": {"r²SCAN+rVV10": 1.14, "HSE06-D3(BJ)": 1.13, "rev-vdW-DF2": 1.04, "RPBE": 1.39, "ωB97M-V on a cluster": 1.52}, "agreement": "The slab's 3 methods with dispersion span 0.10 eV, or 9% of r²SCAN+rVV10's value.", "zero_point_term_to_add_eV": {"r²SCAN+rVV10": -0.04}}, {"quantity": "saddle's energy from the gas", "definition": "The energy of the saddle less that of the reactants apart. It's negative where the saddle lies below the gas's level.", "eV": {"r²SCAN+rVV10": 0.49, "HSE06-D3(BJ)": 0.34, "rev-vdW-DF2": 0.38, "RPBE": 1.94, "ωB97M-V on a cluster": 0.75}, "agreement": "The slab's 3 methods with dispersion agree on the sign, and span 0.15 eV, or 31% of r²SCAN+rVV10's value. RPBE, without dispersion, has the same sign as r²SCAN+rVV10."}, {"quantity": "reverse barrier", "definition": "The energy of the saddle less that of the path's end.", "eV": {"r²SCAN+rVV10": 0.4, "HSE06-D3(BJ)": 0.53, "rev-vdW-DF2": 0.38, "RPBE": 0.61, "ωB97M-V on a cluster": 0.76}, "agreement": "The slab's 3 methods with dispersion span 0.15 eV, or 38% of r²SCAN+rVV10's value.", "zero_point_term_to_add_eV": {"r²SCAN+rVV10": -0.1}}, {"quantity": "largest rise", "definition": "Each method's own largest rise from one state to a later one, between the reactants and the products, among the states that it calculated. In r²SCAN+rVV10 it's from the path's start to the products apart.", "eV": {"r²SCAN+rVV10": 1.51, "HSE06-D3(BJ)": 1.31, "rev-vdW-DF2": 1.38, "RPBE": 1.94, "ωB97M-V on a cluster": 1.52}, "agreement": "The slab's 3 methods with dispersion span 0.20 eV, or 13% of r²SCAN+rVV10's value.", "zero_point_term_to_add_eV": {"r²SCAN+rVV10": 0.04}}, {"quantity": "adsorption energy", "definition": "The energy of the path's start less that of the reactants apart. It's negative where the gas binds, before it reacts. Only places near the reacting sites were searched.", "eV": {"r²SCAN+rVV10": -0.65, "HSE06-D3(BJ)": -0.8, "rev-vdW-DF2": -0.66, "RPBE": 0.55, "ωB97M-V on a cluster": -0.77}, "agreement": "The slab's 3 methods with dispersion agree on the sign, and span 0.15 eV, or 23% of r²SCAN+rVV10's value. RPBE, without dispersion, has the opposite sign to r²SCAN+rVV10."}, {"quantity": "reaction energy", "definition": "The energy of the products apart less that of the reactants apart. It's negative where the step releases energy. The surface after was relaxed from this path's end, and may not be in its lowest form.", "eV": {"r²SCAN+rVV10": 0.86, "HSE06-D3(BJ)": 0.51, "rev-vdW-DF2": 0.72, "RPBE": 0.97, "ωB97M-V on a cluster": 0.73}, "agreement": "The slab's 3 methods with dispersion agree on the sign, and span 0.35 eV, or 41% of r²SCAN+rVV10's value. RPBE, without dispersion, has the same sign as r²SCAN+rVV10."}, {"quantity": "reaction energy to the lowest product found", "definition": "The same equation's energy, to the lowest product of a separate search over sites and conformers, which a learned potential proposed and DFT relaxed. No path to that product was calculated. This case's series take this value. Its route or site, before it relaxed: at a SiH bonded to three Si, with that group's own hydrogen. In it Si55 is bonded to Si42, Si47, Si54 and Y81. It's the lower of the two in r²SCAN+rVV10, but in RPBE the product of the plain reaction energy lies lower.", "eV": {"r²SCAN+rVV10": 0.61, "HSE06-D3(BJ)": 0.29, "rev-vdW-DF2": 0.46, "RPBE": 1.13}, "agreement": "The slab's 3 methods with dispersion agree on the sign, and span 0.32 eV, or 52% of r²SCAN+rVV10's value. RPBE, without dispersion, has the same sign as r²SCAN+rVV10."}, {"quantity": "reaction energy before anything leaves", "definition": "The energy of the path's end less that of the reactants apart.", "eV": {"r²SCAN+rVV10": 0.09, "HSE06-D3(BJ)": -0.19, "rev-vdW-DF2": 0.0, "RPBE": 1.32, "ωB97M-V on a cluster": -0.02}, "agreement": "The slab's 3 methods with dispersion disagree on the sign, and span 0.28 eV. RPBE, without dispersion, has the same sign as r²SCAN+rVV10."}, {"quantity": "desorption energy of what leaves", "definition": "The energy of the products apart less that of the path's end. It includes the surface's relaxation afterwards, and no barrier to it was searched for.", "eV": {"r²SCAN+rVV10": 0.77, "HSE06-D3(BJ)": 0.7, "rev-vdW-DF2": 0.72, "RPBE": -0.35, "ωB97M-V on a cluster": 0.75}, "agreement": "The slab's 3 methods with dispersion agree on the sign, and span 0.07 eV, or 9% of r²SCAN+rVV10's value. RPBE, without dispersion, has the opposite sign to r²SCAN+rVV10.", "zero_point_term_to_add_eV": {"r²SCAN+rVV10": -0.02}}], "rate_constants": {"about": "log₁₀ of rates in s⁻¹ over one saddle at one site, by harmonic transition-state theory. Each takes its method's energies, and r²SCAN+rVV10's quantum vibrations of the atoms that the zero-point terms cover, with those under 50 cm⁻¹ raised to that. The spread is that of the methods with dispersion. It isn't the whole error, since tunnelling, other paths, anharmonic motion and the other atoms' entropy are left out. None is given where a barrier is too low for the theory, or from a molecule that the method binds by under 3kT. They haven't been checked against measurements, and aren't rates of growth or etching.", "tables": [{"of": "From the path's start over the saddle. The molecule can desorb instead, so this doesn't rank gases by how readily they react. The products lie above this saddle, so the whole step can be far slower.", "rates": [{"celsius": 100, "log10_per_second": {"r²SCAN+rVV10": -2.4, "HSE06-D3(BJ)": -2.4, "rev-vdW-DF2": -1.1, "RPBE": null, "ωB97M-V on a cluster": -7.6}, "spread_in_decades": 6.5}, {"celsius": 200, "log10_per_second": {"r²SCAN+rVV10": 0.7, "HSE06-D3(BJ)": 0.8, "rev-vdW-DF2": 1.8, "RPBE": null, "ωB97M-V on a cluster": -3.3}, "spread_in_decades": 5.1}, {"celsius": 300, "log10_per_second": {"r²SCAN+rVV10": 2.8, "HSE06-D3(BJ)": 2.8, "rev-vdW-DF2": 3.7, "RPBE": null, "ωB97M-V on a cluster": -0.6}, "spread_in_decades": 4.3}, {"celsius": 400, "log10_per_second": {"r²SCAN+rVV10": 4.2, "HSE06-D3(BJ)": 4.3, "rev-vdW-DF2": 5.0, "RPBE": null, "ωB97M-V on a cluster": 1.4}, "spread_in_decades": 3.6}]}, {"of": "Backwards from the path's end over the saddle. The molecule can desorb instead, so this doesn't rank gases by how readily they react.", "rates": [{"celsius": 100, "log10_per_second": {"r²SCAN+rVV10": 7.7, "HSE06-D3(BJ)": 6.0, "rev-vdW-DF2": 8.0, "RPBE": null, "ωB97M-V on a cluster": 2.8}, "spread_in_decades": 5.2}, {"celsius": 200, "log10_per_second": {"r²SCAN+rVV10": 8.6, "HSE06-D3(BJ)": 7.2, "rev-vdW-DF2": 8.8, "RPBE": null, "ωB97M-V on a cluster": 4.7}, "spread_in_decades": 4.1}, {"celsius": 300, "log10_per_second": {"r²SCAN+rVV10": 9.1, "HSE06-D3(BJ)": 8.0, "rev-vdW-DF2": 9.3, "RPBE": null, "ωB97M-V on a cluster": 5.9}, "spread_in_decades": 3.4}, {"celsius": 400, "log10_per_second": {"r²SCAN+rVV10": 9.5, "HSE06-D3(BJ)": 8.6, "rev-vdW-DF2": 9.7, "RPBE": null, "ωB97M-V on a cluster": 6.8}, "spread_in_decades": 2.9}]}]}, "notes": ["HSE06-D3(BJ)'s exact exchange is on VASP's coarser grid (PRECFOCK = Fast). "], "states": {"about": "All of these are r²SCAN+rVV10's, unless a key names another method. An atom's number is its place in the cell, and a bonded neighbour is any atom within about 1.3 times the sum of the covalent radii, which at a saddle can be a mere contact. Energies count from the surface before the step, with any arriving gas far away. An imaginary wavenumber is from DFT's curvature along a direction that the optimiser's model gave, so its size is roughly a lower limit. Stiff vibrations are the harmonic ones above 1300 cm⁻¹, of the atoms around the reacting bonds alone. A slab's gap and edges are those of the whole thin slab at its k-points, surface states and underside included, so they aren't the material's own. Those points omit Γ, so they can overstate even the slab's gap, and serve only to compare states. Where a molecule has no bound empty level, its LUMO is a state of its box. The dipole is the whole cell's, and is positive where its positive end is on top. Bader's charges are left out where their basins were doubtful, and on a slab with covalent bonds between like atoms, where their signs can mislead. Hirshfeld's are on another scale, and are usually several times smaller. ", "in_order": [{"state": "the surface before the step", "is": "a minimum", "lengths_Å": {"Si55–H79": 1.49}, "stiff_vibrations_per_cm": [2153, 2159], "bonded_neighbours_Å": {"Si55": "H79 1.49, Si47 2.35, Si42 2.36, Si54 2.41", "H79": "Si55 1.49"}, "hirshfeld_charges_e": {"Si55": 0.07, "H79": -0.07}, "gap_eV": {"r²SCAN+rVV10": 1.69, "HSE06-D3(BJ)": 2.12}, "band_edges_from_the_vacuum_eV": {"r²SCAN+rVV10": {"highest_filled": -5.25, "lowest_empty": -3.56}, "HSE06-D3(BJ)": {"highest_filled": -5.5, "lowest_empty": -3.38}}, "dipole_e_Å": 0.04}, {"state": "the arriving gas", "is": "a molecule of YC₁₅H₁₅", "lengths_Å": {"Y81–C82": 2.67, "Y81–C83": 2.67, "Y81–C84": 2.68, "Y81–C85": 2.72, "Y81–C86": 2.68}, "bonded_neighbours_Å": {"Y81": "15 C at 2.66 to 2.72", "C82": "H87 1.08, C83 1.41, C86 1.42, Y81 2.67", "C83": "H88 1.08, C82 1.41, C84 1.42, Y81 2.67", "C84": "H89 1.08, C85 1.41, C83 1.42, Y81 2.68", "C85": "H90 1.08, C86 1.41, C84 1.41, Y81 2.72", "C86": "H91 1.08, C85 1.41, C82 1.42, Y81 2.68"}, "hirshfeld_charges_e": {"C82": -0.1, "C83": -0.1, "C84": -0.1, "C85": -0.09, "C86": -0.1}, "homo_lumo_gap_eV": {"r²SCAN+rVV10": 2.79, "HSE06-D3(BJ)": 3.47}}, {"state": "the path's start", "is": "a minimum", "energy_eV": -0.65, "lengths_Å": {"H79–C82": 3.06, "Y81–Si55": 4.18, "Si55–H79": 1.51, "Y81–C82": 2.71, "Y81–C83": 2.7, "Y81–C84": 2.66, "Y81–C85": 2.68, "Y81–C86": 2.71}, "bonded_neighbours_Å": {"Si55": "H79 1.51, Si42 2.35, Si47 2.36, Si54 2.41", "H79": "Si55 1.51", "Y81": "15 C at 2.66 to 2.73", "C82": "H87 1.08, C83 1.41, C86 1.42, Y81 2.71", "C83": "H88 1.08, C84 1.41, C82 1.41, Y81 2.70", "C84": "H89 1.08, C83 1.41, C85 1.42, Y81 2.66", "C85": "H90 1.08, C86 1.41, C84 1.42, Y81 2.68", "C86": "H91 1.08, C85 1.41, C82 1.42, Y81 2.71"}, "hirshfeld_charges_e": {"Si55": 0.09, "H79": -0.07, "C82": -0.1, "C83": -0.1, "C84": -0.1, "C85": -0.1, "C86": -0.1}, "gap_eV": {"r²SCAN+rVV10": 1.08, "HSE06-D3(BJ)": 1.62}, "dipole_e_Å": -0.01}, {"state": "the saddle", "is": "a saddle", "energy_eV": 0.49, "lengths_Å": {"H79–C82": 1.31, "Y81–Si55": 3.36, "Si55–H79": 2.02, "Y81–C82": 2.74, "Y81–C83": 2.77, "Y81–C84": 2.8, "Y81–C85": 2.87, "Y81–C86": 2.86}, "angles_deg": {"Si55–H79–C82": 162, "Y81–C82–H79": 57, "H79–Si55–Y81": 42, "C82–Y81–Si55": 64, "C83–Y81–Si55": 86, "C84–Y81–Si55": 112, "C85–Y81–Si55": 109, "C86–Y81–Si55": 81}, "bonded_neighbours_Å": {"Si55": "Si42 2.40, Si47 2.41, Si54 2.43, Y81 3.36", "H79": "C82 1.31, Y81 2.29", "Y81": "H79 2.29, 15 C at 2.65 to 2.87, Si55 3.36", "C82": "H87 1.09, H79 1.31, C83 1.46, C86 1.46, Y81 2.74", "C83": "H88 1.08, C84 1.38, C82 1.46, Y81 2.77", "C84": "H89 1.08, C83 1.38, C85 1.44, Y81 2.80", "C85": "H90 1.08, C86 1.37, C84 1.44, Y81 2.87", "C86": "H91 1.08, C85 1.37, C82 1.46, Y81 2.86"}, "hirshfeld_charges_e": {"Si55": -0.02, "H79": -0.02, "C82": -0.07, "C83": -0.06, "C84": -0.06, "C85": -0.06, "C86": -0.06}, "gap_eV": {"r²SCAN+rVV10": 1.67, "HSE06-D3(BJ)": 2.1}, "dipole_e_Å": 0.46}, {"state": "the path's end", "is": "a minimum", "energy_eV": 0.09, "lengths_Å": {"H79–C82": 1.1, "Y81–Si55": 3.1, "Si55–H79": 3.26, "Y81–C82": 3.5, "Y81–C83": 2.71, "Y81–C84": 3.13, "Y81–C85": 4.02, "Y81–C86": 4.21}, "bonded_neighbours_Å": {"Si55": "Si47 2.40, Si42 2.41, Si54 2.44, Y81 3.10", "H79": "C82 1.10", "Y81": "11 C at 2.60 to 2.71, Si55 3.10", "C82": "H87 1.10, H79 1.10, C86 1.49, C83 1.49", "C83": "H88 1.09, C84 1.36, C82 1.49, Y81 2.71", "C84": "H89 1.08, C83 1.36, C85 1.45", "C85": "H90 1.08, C86 1.35, C84 1.45", "C86": "H91 1.08, C85 1.35, C82 1.49"}, "hirshfeld_charges_e": {"Si55": -0.12, "H79": 0.04, "C82": -0.06, "C83": -0.06, "C84": -0.02, "C85": -0.04, "C86": -0.01}, "gap_eV": {"r²SCAN+rVV10": 1.66, "HSE06-D3(BJ)": 2.09}, "dipole_e_Å": 0.78}, {"state": "the surface after the step", "is": "a minimum", "lengths_Å": {"Y81–Si55": 2.98}, "stiff_vibrations_per_cm": [2123], "bonded_neighbours_Å": {"Si55": "Si47 2.38, Si42 2.39, Si54 2.44, Y81 2.98", "Y81": "10 C at 2.61 to 2.62, Si55 2.98"}, "hirshfeld_charges_e": {"Si55": -0.14}, "gap_eV": {"r²SCAN+rVV10": 1.68, "HSE06-D3(BJ)": 2.11}, "band_edges_from_the_vacuum_eV": {"r²SCAN+rVV10": {"highest_filled": -4.23, "lowest_empty": -2.55}, "HSE06-D3(BJ)": {"highest_filled": -4.49, "lowest_empty": -2.38}}, "dipole_e_Å": 0.71}, {"state": "the leaving gas", "is": "a molecule of C₅H₆", "lengths_Å": {"H79–C82": 1.1}, "bonded_neighbours_Å": {"H79": "C82 1.10", "C82": "H87 1.10, H79 1.10, C83 1.49, C86 1.50", "C83": "H88 1.08, C84 1.35, C82 1.49", "C84": "H89 1.08, C83 1.35, C85 1.46", "C85": "H90 1.08, C86 1.35, C84 1.46", "C86": "H91 1.08, C85 1.35, C82 1.50"}, "hirshfeld_charges_e": {"H79": 0.06, "C82": -0.07, "C83": -0.05, "C84": -0.06, "C85": -0.06, "C86": -0.05}, "homo_lumo_gap_eV": {"r²SCAN+rVV10": 4.14, "HSE06-D3(BJ)": 4.99}}]}, "structures": {"about": "Positions in Å of the reacting groups and the atoms that hold them, with the vacuum along +z. The slab is periodic in its plane, so two bonded atoms may be printed a cell apart. The minima and saddles are r²SCAN+rVV10's.", "the path's start": "Si42 6.87 9.43 13.72; Si47 9.59 12.16 13.75; Si54 10.38 8.65 14.93; Si55 8.67 10.34 14.94; H79 8.26 10.69 16.35; Y81 7.80 10.52 19.03; C82 5.56 11.22 17.68; C83 5.80 12.28 18.58; C84 5.62 11.79 19.89; C85 5.23 10.43 19.80; C86 5.19 10.08 18.44; H87 5.60 11.28 16.60; H88 6.10 13.28 18.31; H89 5.72 12.37 20.80; H90 5.00 9.78 20.63; H91 4.91 9.12 18.03; C92 8.37 8.02 18.24; C93 7.28 7.85 19.12; C94 7.71 8.21 20.41; C95 9.07 8.57 20.33; C96 9.48 8.45 18.99; H97 8.36 7.81 17.17; H98 6.29 7.51 18.85; H99 7.11 8.17 21.31; H100 9.69 8.87 21.17; H101 10.47 8.66 18.60; C102 9.35 12.18 20.48; C103 8.64 13.02 19.59; C104 9.08 12.74 18.28; C105 10.09 11.74 18.37; C106 10.27 11.42 19.72; H107 9.25 12.18 21.56; H108 7.89 13.75 19.86; H109 8.73 13.22 17.37; H110 10.65 11.32 17.54; H111 10.97 10.70 20.12", "the saddle": "Si42 6.93 9.45 13.80; Si47 9.55 12.10 13.83; Si54 10.39 8.65 14.96; Si55 8.66 10.34 15.21; H79 7.31 11.03 16.53; Y81 8.25 10.43 18.54; C82 6.21 11.51 17.06; C83 6.50 12.52 18.07; C84 6.09 12.04 19.30; C85 5.46 10.76 19.10; C86 5.50 10.45 17.76; H87 5.87 11.81 16.07; H88 6.98 13.47 17.88; H89 6.19 12.55 20.25; H90 5.03 10.15 19.88; H91 5.11 9.56 17.29; C92 8.34 7.82 18.06; C93 7.18 7.98 18.84; C94 7.57 8.39 20.14; C95 8.98 8.45 20.16; C96 9.46 8.10 18.88; H97 8.38 7.50 17.03; H98 6.16 7.81 18.51; H99 6.91 8.58 20.98; H100 9.59 8.71 21.02; H101 10.50 8.05 18.57; C102 9.85 11.62 20.32; C103 9.24 12.69 19.62; C104 9.69 12.66 18.29; C105 10.61 11.59 18.16; C106 10.72 10.96 19.41; H107 9.72 11.39 21.36; H108 8.55 13.40 20.04; H109 9.41 13.35 17.51; H110 11.16 11.32 17.27; H111 11.35 10.11 19.64", "the path's end": "Si42 6.95 9.47 13.81; Si47 9.54 12.09 13.79; Si54 10.35 8.70 14.95; Si55 8.64 10.41 15.25; H79 5.72 10.13 16.69; Y81 8.53 10.48 18.35; C82 5.19 10.82 17.36; C83 6.09 11.66 18.20; C84 5.79 11.43 19.51; C85 4.71 10.47 19.60; C86 4.34 10.11 18.35; H87 4.60 11.45 16.68; H88 6.74 12.44 17.81; H89 6.24 11.93 20.37; H90 4.29 10.10 20.53; H91 3.58 9.39 18.08; C92 8.44 7.88 18.07; C93 7.25 8.21 18.76; C94 7.62 8.67 20.05; C95 9.02 8.62 20.15; C96 9.54 8.14 18.92; H97 8.50 7.49 17.06; H98 6.25 8.12 18.38; H99 6.93 8.98 20.83; H100 9.61 8.90 21.02; H101 10.58 7.99 18.68; C102 9.52 11.90 20.32; C103 8.88 12.85 19.49; C104 9.58 12.91 18.26; C105 10.66 12.00 18.34; C106 10.63 11.38 19.61; H107 9.24 11.65 21.33; H108 8.02 13.46 19.76; H109 9.33 13.54 17.42; H110 11.39 11.81 17.56; H111 11.33 10.65 19.97"}, "run_times": ["search for the step's paths with the learned potential PET-MAD and D3(BJ) (111 atoms): 2,117 s on 16 vCPUs (AMD EPYC).", "first guesses at the step's saddles with the learned potential PET-MAD and D3(BJ) (111 atoms): 395 s on 16 vCPUs (AMD EPYC).", "searches for saddles and their ends with a learned potential, and not DFT, 3 runs (111 atoms): 11 to 73 s each on one shared H100.", "relaxations with a learned potential, and not DFT, 2 runs (100 to 111 atoms): 35 to 69 s each on one shared H100.", "checks of the proposed structures with the learned potential PET-MAD and D3(BJ), 2 runs (111 atoms): 57 to 205 s each on 8 vCPUs (AMD EPYC, Intel Xeon).", "search for the lowest product with the learned potential PET-MAD and D3(BJ) (111 atoms): 341 s on 16 vCPUs (AMD EPYC).", "single points of a molecule or a capped cluster in HSE06-D3(BJ), ωB97M-V, r²SCAN+rVV10, in a triple-zeta basis, in PySCF, 2 runs (11 to 14 atoms): 53 to 63 s each on 8 vCPUs (AMD EPYC).", "single points of a molecule or a capped cluster in HSE06-D3(BJ), ωB97M-V, r²SCAN+rVV10, in a triple-zeta basis, in PySCF, 2 runs (31 to 34 atoms): 504 to 765 s each on 16 vCPUs (AMD EPYC, Intel Xeon).", "single points of a molecule or a capped cluster in HSE06-D3(BJ), ωB97M-V, r²SCAN+rVV10, in a triple-zeta basis, in PySCF, 3 runs (45 atoms): 427 to 606 s each on 32 vCPUs (AMD EPYC, Intel Xeon)."]}